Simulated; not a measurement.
{"formula": "Ti", "space_group": "Cmcm", "property": "surface energy and work function", "of": {"face": "(0 1 0)", "termination": "Ti, with Ti at 1.28 Å and Ti at 2.64 Å beneath it as cut"}, "method": {"name": "r²SCAN on a slab", "program": "dft", "known_error": "In our r²SCAN tests on four faces of Fe and Ni, work functions were 0.25 to 1.0 eV too low, and Fe's mean surface energy matched measurement; other magnets' are untested."}, "notes": ["The slab was started in the crystal's magnetic order, and no other was tried at the face.", "The surface stress is rough: in our test on one face of a metal, it went from 0.8 to 1.9 N/m with the mesh and the thickness.", "The moments are sizes, for each element's outermost atoms, however deep those lie. Each is within a sphere whose radius is about 0.4 of its atom's shortest bond, so a change in that bond at the face changes the value by that alone.", "The cut breaks 46.8 Ti–Ti (2.74 to 3.05 Å) bonds per nm², for the two new faces together.", "The slab is bare and stoichiometric. A learned potential (PET-OMat) chose its cut and starting positions, from which r²SCAN relaxed it. A reconstruction may have been missed, and no other thickness was tried."], "caution": "The crystal's structure or ground state is in some doubt; see the notes after the results.", "values": {"surface_energy_J_per_m2": 2.21, "work_function_eV": 3.67, "tensile_surface_stress_averaged_over_directions_N_per_m": 0.8, "outer_atoms_move_out_from_slab_middle_A": {"Ti": -0.12}, "moment_within_spheres_of_topmost_atoms_μB": {"Ti": 0.8}, "their_moment_within_spheres_in_the_crystal_μB": {"Ti": 0.36}}, "measured": ["Measured on Ti (P63/mmc): mean surface energy 1.7 J/m².", "Measured on Ti (phase not stated): mean surface energy 1.7 J/m² (high temperature, printed temperature unit doubtful).", "Measured on Ti (P63/mmc): work function 4.33 eV (approximate).", "Measured on Ti (P63/mmc): work function 4.1 eV (photoelectric).", "Measured on Ti (P63/mmc): work function 4.3 eV."], "structure": {"cell": {"a": 2.811, "b": 10.767, "c": 4.56}, "sites": [["Ti", "4c", 0, 0.0631, 0.25], ["Ti", "4c", 0, 0.3178, 0.25]], "relaxed_in": "r²SCAN", "starting_structure": "a calculated one from the Alexandria database", "slab": {"atoms": 12, "thickness_A": 16.2, "surface_cell": {"a": 2.81, "b": 4.56, "gamma": 90.0}}}, "ground_state": {"method": "r²SCAN", "program": "dft", "energy_above_hull_meV_per_atom": 29, "magnetic_order": "ferrimagnetic"}, "notes_on_the_results": {"notes": ["The remaining notes are on the crystal's structure and ground state.", "The crystal lies 29 meV per atom above another structure of this formula, one from the Materials Project in space group P6/mmm.", "DFT often gives a metal weak moments that the real one lacks, so this one's may not be real."]}, "run_times": {"this_property": ["The learned potential PET-OMat, first guess at the structure, which DFT may not use (4 atoms): 9 s on 4 vCPUs (AMD EPYC).", "The learned potential PET-OMat, screening and relaxations of candidate slabs, 4 runs (at most 96 atoms): from 16 s (1 face) to 60 s (13 faces) on 16 vCPUs, summing to 1.9 min.", "r²SCAN relaxation in a fixed cell, 4 runs (12 atoms, spin-polarised, cell with vacuum): from 30 s (104 k-points, 6 steps) to 2.1 min (91 k-points, 6 steps) on 16 vCPUs, summing to 4.0 min.", "r²SCAN single point, 7 runs (spin-polarised): from 22 s (12 atoms, 240 k-points, cell with vacuum) to 99 s (12 atoms, 200 k-points, cell with vacuum) on 16 vCPUs, summing to 5.5 min.", "Together these used 3.1 vCPU-hours.", "These runs were for 4 cuts of its faces together."]}}